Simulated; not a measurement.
{"formula": "NaBa2AmO6", "space_group": "Fm-3m", "property": "spin–orbit splittings at the band edges", "method": {"name": "r²SCAN with spin–orbit coupling", "program": "dft", "known_error": "In our tests on 11 semiconductors with no atom heavier than tellurium, r²SCAN's split-off energies were typically 5% under the measured ones (in Carrier and Wei, arXiv:cond-mat/0403409), while its gaps are usually too narrow, and its spin splittings have had only one test against measurement (Sakano et al., arXiv:1205.3005)."}, "notes": ["The bands, and so the gap, were made self-consistent with spin–orbit coupling, with no atom moved.", "The crystal has an inversion, which with time reversal keeps every level twofold, so no band's spins are split.", "The remaining notes are on the crystal's structure and ground state.", "Nearly all the compounds of Am from which the hull is built are copies of like elements' compounds, so a missing competing phase is likelier than usual.", "In our tests against measurement, r²SCAN bound trivalent americium too weakly, by about 0.8 eV for each Am atom, and tetravalent by 0.4. So it can make americium divalent where it really isn't.", "The gap in r²SCAN is typically 20 to 30% too narrow, by our tests."], "caution": "Some of these results are doubtful; see the notes after them.", "values": {"r²SCAN_gap_without_the_coupling_eV": 1.63, "r²SCAN_gap_with_the_coupling_eV": 1.67, "valence_top_at": "Γ", "conduction_bottom_at": "X", "valence_spin_splitting_meV": 0, "valence_spin_splitting_coefficient_α_eV_Å": 0, "conduction_spin_splitting_meV": 0, "conduction_spin_splitting_coefficient_α_eV_Å": 0}, "structure": {"cell": {"a": 8.483}, "sites": [["Na", "4a", 0, 0, 0], ["Ba", "8c", 0.25, 0.25, 0.25], ["Am", "4b", 0.5, 0.5, 0.5], ["O", "24e", 0.2674, 0, 0]], "relaxed_in": "r²SCAN", "starting_structure": "a guess, made by putting other elements into another crystal's structure, with its cell estimated from like compounds, by learned potentials and a fit to DFT's volumes"}, "ground_state": {"method": "r²SCAN", "program": "dft", "energy_above_hull_meV_per_atom": 10, "magnetic_order": "none"}, "notes_on_the_results": {"notes": ["Without the coupling, the conduction edge at L has three levels within 232 meV. With it, the second pair of levels there lies 15 meV higher than the first, and the third 189 meV higher. The closest fit to one threefold level has a split-off energy of 16 meV. That doesn't count as a value, since they may be unrelated f levels of Am.", "Without the coupling, the valence edge isn't a threefold level that lies clear of the other bands, so it gets no split-off energy."]}, "run_times": {"this_property": ["r²SCAN+SOC single point with band energies (10 atoms, 4×4×4 k-mesh, with a search for the band edges over many further k-points): 21 s on 16 vCPUs (Intel Xeon)."]}}